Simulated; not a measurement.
{"material": "amorphous SiO₂/largely crystalline HfO₂ with an oxide layer of 75% P and 25% Ga", "family": "dipole layers between amorphous silica and largely crystalline hafnia", "design": {"dopant": "P", "codopant": "Ga", "share": 25}, "added_cations_1e14_per_cm2": {"Ga": 1.81, "P": 5.44}, "method": "Learned potentials made this structure. NEP89 quenched the two films, and PET-MAD relaxed them, and then, with every mass set to 25 u, melted the middle of the stack at 5000 K, held it at 3200 K for 4.5 ps, cooled it to 1400 K in 9 ps and then to 100 K, and relaxed it. r²SCAN at 500 eV (PAW, Γ point, dipole correction) then relaxed it for up to 12 steps, towards 0.12 eV/Å. Atoms tagged 0 stayed where the potentials put them, and those tagged 2 moved as one body. The undoped stacks' and crystalline oxides' values were calculated beforehand in the DFT code, with the same PAW files. A threshold shift is the vacuum step of a blank, which is the same stack with a layer of HfO₂, less this stack's. In trials with P alone, no chain of bonds joined the silica to the hafnia in 3 of 16 cells. The shift of such a cell is that of two separate faces with the oxide between them, and not of a bonded gate stack.", "check_against_measurements": "This method missed its check: for six elements, differences between mean shifts were 0.32 V off, where 0.25 was allowed and predicting no change gives 0.44. That supports a large change's direction, and not its size. The other quantities are unchecked. No measured shift was compared for Ga. No measured shift was compared for P.", "limits": "There is no silicon channel, gate metal or fixed charge, and the layer was put at the interface by hand. The potentials have no explicit long-range electrostatics. PET-MAD's energies favour large dipoles more than r²SCAN's do, so it probably exaggerates differences between layers. The slab's free faces can set its gap. The melt's height is fixed by an assumed volume for each oxide, which the added thickness mostly repeats.", "note": "This is one small glass. Its step scatters from glass to glass by 0.6 to 1.2 V, depending on the layer, so only the mean of many is a prediction. A state's shares are as the DFT code divides it among the atoms, and another division would give other shares.", "zero_of_the_shifts": "The blank only adds HfO₂ to HfO₂, which should shift nothing, yet its vacuum step lies 0.26 ± 0.05 V from that of the stack with no layer, for an unknown cause. So the zero of these shifts is unsure by about that much, and those from the blank were mostly more negative than the measured ones.", "threshold_shift_of_all_cells_V": {"mean": -0.287, "standard_error": 0.1, "cells": 124, "mean_from_the_stack_with_no_layer": -0.021}, "r2SCAN": {"vacuum_step_hafnia_less_silica_eV": -2.544, "slab_gap_eV": 3.597, "highest_filled_state_shares": {"Si": 0.03, "O": 0.95, "Hf": 0.0, "P": 0.0, "Ga": 0.02}, "lowest_empty_state_shares": {"Si": 0.0, "O": 0.4, "Hf": 0.6, "P": 0.0, "Ga": 0.0}, "threshold_shift_V": 0.523, "largest_force_left_eV_per_angstrom": 0.091, "dopants": {"Ga": {"effective_coordination_number": 3.64, "oxygen_bond_angstrom": 1.851, "share_of_its_oxygens_on_Si": 0.75, "share_of_its_oxygens_on_Hf": 0.0}, "P": {"effective_coordination_number": 3.9, "oxygen_bond_angstrom": 1.538, "share_of_its_oxygens_on_Si": 0.05, "share_of_its_oxygens_on_Hf": 0.73}}, "Si_O_Si_bridges": 44, "oxygens_on_one_Si": 8, "O_O_bonds": 0}, "structure_from_the_learned_potentials": {"cell_angstrom": [10.5, 10.5, 30.0], "elements": "Si O O Si O O Si O O O O O O O O O O O Si Si O Si O O O O Si Si O O Si O O Si Si O Si O Si Si O O O O Si Si O O O O O O O Si Si O O O Si Si Si O O Si O O O Si O O O Si O Hf Hf O Hf O O O Hf O O Hf O O O O O O Hf Hf Hf O O O O Hf O Hf Hf O O Hf Hf O O Hf O Hf Hf O Hf O Hf O Hf O O O O O Hf O O Hf O O O Hf O O O O O O O O O O O Hf O Hf O P O O O O P O O O O O Ga O O O P O P P O O Ga P O O", "tags": "11011001011100100110111101100100010001010000011110010010001101101000101011122212211221222112121122221112122112222112111122112212112121122122111211111111111111111111111111", "positions_angstrom": [[4.059, 9.656, 11.582], [3.441, 6.652, 9.861], [6.627, 9.704, 5.458], [9.334, 10.296, 13.225], [8.191, 6.632, 12.126], [6.718, 4.893, 7.652], [4.509, 2.993, 8.365], [5.897, 2.91, 9.18], [7.6, 8.615, 7.75], [0.265, 0.351, 12.466], [5.394, 3.482, 16.822], [7.225, 9.951, 9.982], [5.556, 5.339, 5.315], [1.045, 4.351, 5.976], [4.014, 9.827, 9.946], [8.348, 3.036, 8.316], [1.243, 9.675, 5.589], [7.376, 4.819, 10.236], [2.242, 4.163, 12.062], [0.204, 8.68, 6.366], [3.24, 8.272, 11.912], [6.719, 0.064, 11.432], [3.508, 0.405, 12.43], [3.686, 3.475, 12.098], [4.457, 6.346, 7.435], [9.528, 0.861, 14.416], [2.489, 7.074, 11.098], [7.862, 9.688, 6.535], [9.864, 2.401, 6.279], [1.473, 4.123, 10.613], [4.021, 10.445, 8.475], [7.293, 3.114, 5.867], [2.915, 6.08, 5.342], [0.942, 2.812, 9.885], [3.371, 5.82, 8.497], [4.822, 3.277, 6.786], [7.117, 3.914, 8.896], [9.083, 7.888, 9.704], [1.555, 5.878, 6.231], [6.944, 6.129, 11.145], [3.652, 4.265, 8.915], [3.831, 10.454, 5.354], [1.917, 5.953, 7.813], [3.85, 1.557, 8.564], [6.113, 4.17, 6.314], [0.381, 0.777, 10.898], [6.638, 7.33, 10.054], [1.259, 3.33, 13.063], [5.634, 9.455, 11.942], [1.891, 1.73, 6.208], [5.171, 9.845, 7.493], [1.771, 1.434, 10.335], [8.015, 0.734, 7.024], [0.844, 2.901, 6.712], [8.099, 7.471, 13.518], [9.223, 9.119, 5.857], [2.683, 10.059, 7.639], [0.941, 3.118, 8.326], [0.05, 8.519, 9.526], [7.587, 8.47, 9.374], [2.395, 0.167, 6.153], [2.373, 5.832, 12.186], [2.705, 9.735, 16.271], [8.362, 2.306, 6.845], [10.411, 9.987, 10.149], [4.749, 7.971, 5.436], [0.517, 7.113, 5.974], [4.431, 6.442, 5.82], [1.122, 7.643, 10.382], [0.293, 8.938, 7.973], [10.052, 2.168, 10.548], [5.069, 9.499, 5.894], [9.724, 9.228, 18.939], [6.244, 1.835, 20.574], [8.648, 0.619, 18.619], [3.726, 9.128, 22.866], [4.843, 7.38, 23.154], [6.208, 0.377, 24.627], [10.26, 7.284, 20.903], [3.724, 5.633, 22.866], [4.841, 0.379, 23.152], [5.148, 5.509, 18.482], [2.505, 2.438, 19.061], [7.507, 9.122, 24.255], [3.726, 2.131, 22.864], [3.38, 7.615, 17.396], [8.976, 5.626, 22.866], [6.252, 2.123, 22.668], [8.651, 0.373, 24.677], [0.069, 0.329, 21.163], [8.888, 7.079, 19.073], [2.258, 9.127, 24.259], [1.195, 5.759, 20.589], [3.402, 3.881, 24.678], [2.19, 7.638, 20.105], [3.013, 5.211, 19.91], [8.651, 3.871, 24.676], [4.841, 3.882, 23.152], [8.656, 7.375, 24.683], [7.503, 2.122, 24.253], [2.537, 0.876, 17.6], [7.924, 4.772, 16.637], [0.372, 3.906, 20.935], [2.255, 2.129, 24.254], [3.979, 6.991, 19.302], [0.959, 3.879, 24.628], [8.978, 9.122, 22.865], [0.747, 9.142, 20.297], [0.217, 6.0, 16.215], [10.095, 7.374, 23.158], [10.091, 3.874, 23.153], [1.006, 9.118, 22.675], [7.506, 5.623, 24.255], [7.647, 7.863, 20.283], [6.244, 9.074, 20.644], [3.407, 7.381, 24.685], [0.985, 2.033, 20.429], [0.273, 5.926, 18.724], [5.01, 0.355, 21.023], [1.871, 10.443, 19.215], [6.254, 9.121, 22.671], [6.214, 7.375, 24.628], [3.726, 3.928, 18.363], [8.031, 5.324, 19.347], [6.209, 3.877, 24.626], [2.255, 5.63, 24.258], [10.055, 1.799, 19.229], [1.002, 2.123, 22.67], [5.137, 3.266, 19.793], [5.115, 6.466, 14.025], [6.254, 5.624, 22.67], [4.625, 0.58, 17.854], [1.004, 5.623, 22.672], [5.282, 8.86, 18.784], [10.275, 3.238, 15.277], [3.402, 0.38, 24.677], [8.975, 2.122, 22.862], [7.001, 10.236, 17.549], [0.964, 7.374, 24.633], [0.96, 0.379, 24.628], [7.505, 0.213, 20.282], [6.851, 4.212, 18.313], [4.898, 7.533, 20.987], [10.092, 0.373, 23.153], [0.827, 1.518, 16.778], [4.465, 3.265, 15.55], [8.893, 1.882, 16.942], [4.246, 4.627, 14.872], [8.048, 7.208, 17.183], [5.715, 5.854, 12.2], [10.201, 2.568, 16.635], [2.201, 4.957, 17.45], [8.504, 6.463, 14.791], [3.692, 7.76, 14.877], [9.181, 8.714, 13.572], [4.901, 2.23, 14.515], [4.521, 1.94, 12.588], [3.25, 2.715, 16.408], [6.561, 7.829, 13.809], [6.014, 1.501, 11.596], [3.612, 8.506, 16.193], [5.118, 9.124, 16.331], [5.548, 9.888, 17.634], [0.704, 5.23, 17.347], [8.094, 0.137, 12.285], [6.192, 6.224, 15.732], [0.15, 2.184, 13.828], [7.692, 6.182, 16.086], [7.4, 2.378, 18.996], [0.002, 3.786, 17.615]]}, "structure_after_r2SCAN": {"cell_angstrom": [10.5, 10.5, 30.0], "elements": "Si O O Si O O Si O O O O O O O O O O O Si Si O Si O O O O Si Si O O Si O O Si Si O Si O Si Si O O O O Si Si O O O O O O O Si Si O O O Si Si Si O O Si O O O Si O O O Si O Hf Hf O Hf O O O Hf O O Hf O O O O O O Hf Hf Hf O O O O Hf O Hf Hf O O Hf Hf O O Hf O Hf Hf O Hf O Hf O Hf O O O O O Hf O O Hf O O O Hf O O O O O O O O O O O Hf O Hf O P O O O O P O O O O O Ga O O O P O P P O O Ga P O O", "tags": "11011001011100100110111101100100010001010000011110010010001101101000101011122212211221222112121122221112122112222112111122112212112121122122111211111111111111111111111111", "positions_angstrom": [[4.059, 9.701, 11.58], [3.457, 6.666, 9.858], [6.627, 9.704, 5.458], [9.416, 10.334, 13.208], [8.382, 6.611, 12.008], [6.718, 4.893, 7.652], [4.509, 2.993, 8.365], [5.891, 2.928, 9.194], [7.6, 8.615, 7.75], [0.301, 0.498, 12.438], [5.733, 3.636, 16.683], [7.251, 9.948, 10.01], [5.556, 5.339, 5.315], [1.045, 4.351, 5.976], [4.025, 9.838, 9.947], [8.348, 3.036, 8.316], [1.243, 9.675, 5.589], [7.443, 4.813, 10.218], [2.321, 4.21, 12.005], [0.204, 8.68, 6.366], [3.218, 8.332, 11.899], [6.746, 0.05, 11.456], [3.54, 0.481, 12.409], [3.789, 3.563, 12.009], [4.457, 6.346, 7.435], [9.616, 0.866, 14.428], [2.507, 7.106, 11.09], [7.862, 9.688, 6.535], [9.864, 2.401, 6.279], [1.498, 4.199, 10.584], [4.021, 10.445, 8.475], [7.293, 3.114, 5.867], [2.915, 6.08, 5.342], [0.97, 2.878, 9.881], [3.371, 5.82, 8.497], [4.822, 3.277, 6.786], [7.117, 3.914, 8.896], [9.106, 7.937, 9.715], [1.555, 5.878, 6.231], [7.074, 6.142, 11.096], [3.652, 4.265, 8.915], [3.831, 10.454, 5.354], [1.917, 5.953, 7.813], [3.85, 1.557, 8.564], [6.113, 4.17, 6.314], [0.425, 0.84, 10.847], [6.685, 7.33, 10.034], [1.409, 3.268, 12.966], [5.626, 9.468, 11.965], [1.891, 1.73, 6.208], [5.171, 9.845, 7.493], [1.814, 1.508, 10.326], [8.015, 0.734, 7.024], [0.844, 2.901, 6.712], [8.384, 7.499, 13.363], [9.223, 9.119, 5.857], [2.683, 10.059, 7.639], [0.941, 3.118, 8.326], [0.078, 8.537, 9.526], [7.612, 8.49, 9.366], [2.395, 0.167, 6.153], [2.393, 5.87, 12.177], [3.014, 9.974, 16.075], [8.362, 2.306, 6.845], [10.487, 10.003, 10.174], [4.749, 7.971, 5.436], [0.517, 7.113, 5.974], [4.431, 6.442, 5.82], [1.131, 7.642, 10.374], [0.293, 8.938, 7.973], [10.074, 2.214, 10.513], [5.069, 9.499, 5.894], [10.071, 9.448, 18.75], [6.596, 2.062, 20.404], [8.992, 0.832, 18.44], [4.13, 9.352, 22.684], [5.248, 7.604, 22.973], [6.613, 0.601, 24.446], [10.612, 7.503, 20.713], [4.129, 5.857, 22.685], [5.245, 0.602, 22.97], [5.468, 5.723, 18.327], [2.837, 2.648, 18.896], [7.911, 9.346, 24.074], [4.13, 2.355, 22.683], [3.697, 7.887, 17.264], [9.381, 5.85, 22.685], [6.657, 2.347, 22.487], [9.055, 0.596, 24.496], [0.456, 0.546, 20.981], [9.239, 7.296, 18.897], [2.662, 9.351, 24.078], [1.531, 5.98, 20.396], [3.806, 4.104, 24.497], [2.542, 7.849, 19.956], [3.341, 5.43, 19.737], [9.055, 4.095, 24.495], [5.245, 4.105, 22.971], [9.06, 7.598, 24.502], [7.908, 2.346, 24.072], [2.839, 1.107, 17.378], [8.273, 4.935, 16.533], [0.702, 4.127, 20.77], [2.66, 2.353, 24.073], [4.326, 7.217, 19.14], [1.364, 4.103, 24.447], [9.382, 9.346, 22.684], [1.105, 9.371, 20.088], [0.592, 6.225, 16.0], [10.499, 7.598, 22.976], [10.495, 4.098, 22.972], [1.411, 9.341, 22.494], [7.91, 5.847, 24.074], [8.025, 8.116, 20.113], [6.602, 9.302, 20.459], [3.812, 7.605, 24.504], [1.329, 2.268, 20.245], [0.611, 6.135, 18.524], [5.374, 0.573, 20.855], [2.21, 10.64, 18.987], [6.658, 9.344, 22.49], [6.618, 7.598, 24.447], [4.048, 4.143, 18.204], [8.346, 5.57, 19.199], [6.614, 4.101, 24.445], [2.66, 5.853, 24.077], [10.412, 2.006, 19.047], [1.407, 2.346, 22.489], [5.473, 3.484, 19.644], [5.391, 6.617, 13.98], [6.658, 5.848, 22.489], [4.927, 0.796, 17.675], [1.408, 5.847, 22.491], [5.653, 9.092, 18.598], [10.429, 3.393, 15.062], [3.806, 0.604, 24.496], [9.38, 2.346, 22.681], [7.32, 10.5, 17.343], [1.368, 7.598, 24.452], [1.364, 0.603, 24.446], [7.852, 0.432, 20.093], [7.169, 4.432, 18.184], [5.274, 7.75, 20.808], [10.496, 0.597, 22.972], [1.114, 1.736, 16.551], [4.78, 3.427, 15.431], [9.181, 2.126, 16.819], [4.558, 4.797, 14.783], [8.44, 7.392, 16.993], [5.881, 5.912, 12.193], [10.481, 2.79, 16.442], [2.555, 5.197, 17.274], [8.804, 6.501, 14.629], [3.977, 7.96, 14.748], [9.474, 8.723, 13.41], [5.129, 2.37, 14.401], [4.582, 2.01, 12.501], [3.553, 2.932, 16.311], [6.875, 7.925, 13.697], [6.077, 1.504, 11.568], [3.922, 8.747, 16.034], [5.43, 9.357, 16.148], [5.874, 10.126, 17.443], [1.058, 5.455, 17.138], [8.105, 0.101, 12.347], [6.52, 6.393, 15.666], [0.249, 2.165, 13.722], [8.029, 6.328, 15.954], [7.771, 2.627, 18.88], [0.368, 4.006, 17.386]]}, "run_times": ["melt and quench of 2 cells with the learned potential PET-MAD, 64 runs (170 atoms): 2,056 to 5,456 s each on 4 vCPUs (AMD EPYC, Intel Xeon).", "r²SCAN relaxation, 127 runs (170 atoms): 117 to 1,226 s each on 16 vCPUs (AMD EPYC, Intel Xeon).", "HSE06 single point, 4 runs (170 atoms): 515 to 1,251 s each on 16 vCPUs (AMD EPYC, Intel Xeon)."]}